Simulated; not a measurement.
{"formula": "Sr6YSc(BO3)6", "space_group": "R-3", "property": "Seebeck coefficient against doping and temperature", "of": {"carriers": "electrons"}, "method": {"name": "Boltzmann equation at a constant relaxation time, on r²SCAN's bands with spin–orbit coupling", "program": "The DFT code and BoltzTraP2 26.3.1", "known_error": "In our only tests with gaps over 1 eV in r²SCAN, on three oxides and TiCoSb, whose gaps reach 2.2 eV, it fell short of all 14 measured coefficients, typically by a third."}, "notes": ["BoltzTraP2 interpolated the bands from 39 k-points that symmetry leaves distinct, and misses further points near the edges by about 3 meV.", "Each mass is that of one parabolic band with as many electrons and the same conductivity or Seebeck coefficient.", "The values without an axis are for grains of all orientations side by side.", "While one sign of carrier conducts, the coefficient depends on how the relaxation time changes with energy, and not on its length. The second set of values has scattering in proportion to the density of states, which in doped crystals missed measurements by more, nearly always falling short, and sometimes had the wrong sign.", "The highest power factor is sought among the dopings of 10¹⁷ to 10²¹ per cm³ that give the coefficient the carriers' own sign, and leave the Fermi level within 0.5 eV of the gap.", "Doping only moves the Fermi level in the static crystal's bands, which is crude at 10²¹ per cm³. Phonon drag and polarons are left out, and whether the crystal can be so doped or so heated isn't calculated.", "The remaining notes are on the crystal's structure and ground state.", "The gap in r²SCAN is typically 20 to 30% too narrow, by our tests."], "caution": "Some of these results are doubtful; see the notes after them.", "structure": {"cell": {"a": 12.253, "c": 9.268}, "sites": [["Sr", "18f", 0.0428, 0.4697, 0.3093], ["Y", "3a", 0, 0, 0], ["Sc", "3b", 0, 0, 0.5], ["B", "18f", 0.0574, 0.1968, 0.2385], ["O", "18f", 0.0022, 0.2626, 0.1901], ["O", "18f", 0.0381, 0.8739, 0.147], ["O", "18f", 0.0499, 0.1641, 0.3829]], "relaxed_in": "r²SCAN", "starting_structure": "a measured one from the Crystallography Open Database"}, "values": {"net_doping_per_cm3": [1e+18, 1e+19, 1e+20, 1e+21], "seebeck_coefficient_microvolt_per_K": {"300 K": [-695, -497, -306, -136], "600 K": [-777, -578, -380, -182], "900 K": [-798, -600, -401, -199]}, "seebeck_coefficient_with_scattering_by_density_of_states_microvolt_per_K": {"300 K": [-558, -361, -171, -23], "600 K": [-693, -495, -297, -105], "900 K": [-743, -545, -347, -148]}, "seebeck_coefficient_by_axis_microvolt_per_K": {"a": {"300 K": [-691, -494, -303, -136], "600 K": [-777, -578, -380, -182], "900 K": [-798, -600, -401, -200]}, "c": {"300 K": [-701, -503, -311, -136], "600 K": [-777, -579, -381, -182], "900 K": [-798, -600, -401, -199]}}, "conductivity_over_relaxation_time_1e18_per_ohm_m_s": {"300 K": [0.005, 0.05, 0.47, 3.4], "600 K": [0.002, 0.02, 0.19, 1.7], "900 K": [0.0012, 0.012, 0.12, 1.1]}, "conductivity_over_relaxation_time_by_axis_1e18_per_ohm_m_s": {"a": {"300 K": [0.0048, 0.047, 0.45, 3.2], "600 K": [0.0019, 0.019, 0.18, 1.6], "900 K": [0.0011, 0.011, 0.11, 0.99]}, "c": {"300 K": [0.0055, 0.054, 0.52, 3.8], "600 K": [0.0022, 0.022, 0.22, 1.9], "900 K": [0.0013, 0.013, 0.13, 1.2]}}, "fermi_level_above_the_conduction_band_bottom_eV": {"300 K": [-0.14, -0.08, -0.02, 0.05], "600 K": [-0.37, -0.25, -0.13, -0.01], "900 K": [-0.62, -0.44, -0.26, -0.07]}, "conductivity_mass_in_electron_masses": {"300 K": [5.6, 5.7, 6.0, 8.3], "600 K": [14, 14, 14, 17], "900 K": [24, 24, 24, 27]}, "seebeck_mass_in_electron_masses": {"300 K": [4.8, 4.8, 5.0, 5.3], "600 K": [4.5, 4.5, 4.5, 4.1], "900 K": [3.5, 3.5, 3.5, 3.2]}, "highest_power_factor_over_relaxation_time_1e10_W_per_m_K2_s": {"300 K": 6.8, "600 K": 5.6, "900 K": 4.2}, "doping_at_that_power_factor_per_cm3": {"300 K": 6e+20, "600 K": 8e+20, "900 K": 9e+20}, "seebeck_coefficient_at_that_power_factor_microvolt_per_K": {"300 K": -177, "600 K": -199, "900 K": -206}, "gap_of_these_bands_eV": 5.25}, "ground_state": {"method": "r²SCAN", "program": "dft", "energy_above_hull_meV_per_atom": 0, "magnetic_order": "none"}, "notes_on_the_results": {"notes": ["The electrons are so heavy that they may hop rather than move in bands, which the calculation assumes.", "The bands have a gap of 5.25 eV, against a gap of 5.25 eV without spin–orbit coupling.", "Within 0.3 eV of their bottom, the conduction bands have minima at Γ (one valley) and at Γ (one valley, shared by 2 bands, 0.04 eV higher)."]}, "run_times": {"this_property": ["r²SCAN+SOC single point with band energies, 2 runs (32 atoms, 3×3×3 k-mesh): 25 s (bands at 19 k-points) and 59 s (bands at 60 k-points) on 16 vCPUs (AMD EPYC).", "BoltzTraP2, band interpolation and Boltzmann transport (32 atoms, 22 bands, 39 irreducible k-points): 6 s on 4 vCPUs (AMD EPYC).", "BoltzTraP2, band interpolation and search for valleys (32 atoms, 22 bands, 39 irreducible k-points): 3 s on 4 vCPUs (AMD EPYC).", "Together these used 23 vCPU-minutes."]}}